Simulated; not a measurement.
{"formula": "Rh3In2Sn", "space_group": "P-3m1", "property": "orbital make-up of the electronic states", "method": {"name": "r²SCAN, with Löwdin's projections of the states", "program": "our DFT code", "known_error": "In our tests on 61 crystals, our DFT code and VASP agreed within 0.05 eV on a centre and 1 point on a share nine times in ten, but another choice of orbitals often changes a share by 10 to 60% of itself, and typically moves a centre by 0.1 eV, or by 0.3 for an early metal's d and 0.7 for a metal's p."}, "notes": ["Our DFT code projects the states on free atoms' orbitals, made orthogonal by Löwdin's method, and our own script averages over energy, so counts and shares are approximate.", "A shell's centre is the mean energy of the middle 80% of its filled states, over all its element's atoms, and its marks are the means around their 10% and 90% points. Its count includes its share of the bonds, so a formally empty shell has one too.", "Energies are from the Fermi level, and states are counted down to −12 eV, or −17 for In 5s, In 5p, Sn 5s and Sn 5p. A shell may have gaps between its marks, so its centre is a mean and needn't be a level. Weight in a distant band can pull a mark far out, and the centre too.", "Densities of states are of both spins, and are converged to about 5%, except beside narrow peaks and in dips. Those at the Fermi level are averaged over about 0.1 eV, so beside a steep edge they take in its tail.", "The rest of the states lies in shells that aren't named, such as most elements' outer s, or in no orbital, as between the atoms. Most metals' empty p shells aren't projected on, so their neighbours' counts and shares take in part of that weight.", "These states are calculated without spin–orbit coupling, which would split In 5p and Sn 5p."], "caution": "The crystal's structure or ground state is in some doubt; see the notes after the results.", "structure": {"cell": {"a": 4.544, "c": 5.571}, "sites": [["Rh", "1a", 0, 0, 0], ["Rh", "2d", "1/3", "2/3", 0.3443], ["In", "2d", "1/3", "2/3", 0.8418], ["Sn", "1b", 0, 0, 0.5]], "relaxed_in": "r²SCAN", "starting_structure": "a calculated one from the Alexandria database"}, "values": {"filled_shells": {"Rh 4d": {"electrons_per_atom": 8.5, "centre_eV": -2.72, "lower_mark_eV": -4.8, "upper_mark_eV": -1.3}, "In 5s": {"electrons_per_atom": 1.0, "centre_eV": -7.19, "lower_mark_eV": -9.5, "upper_mark_eV": -4.3}, "In 5p": {"electrons_per_atom": 2.0, "centre_eV": -4.47, "lower_mark_eV": -8.7, "upper_mark_eV": -1.5}, "Sn 5s": {"electrons_per_atom": 1.2, "centre_eV": -8.88, "lower_mark_eV": -10.5, "upper_mark_eV": -5.3}, "Sn 5p": {"electrons_per_atom": 2.5, "centre_eV": -4.59, "lower_mark_eV": -7.6, "upper_mark_eV": -1.7}}, "states_at_the_fermi_level_per_eV_per_atom": 0.67, "mean_states_per_eV_per_atom_in_ranges_from_the_fermi_level": {"−1.5 to 0 eV": 0.4, "−0.3 to 0 eV": 0.52, "0 to 0.3 eV": 0.75, "0 to 1.5 eV": 0.43}, "shares_at_the_fermi_level_percent": {"Rh 4d": 68, "In 5p": 13, "Sn 5p": 8, "In 5s": 4, "Sn 5s": 3, "the rest": 5}, "states_at_the_fermi_level_per_eV_per_atom_of_its_element": {"Rh 4d": 0.91, "In 5s": 0.072, "In 5p": 0.26, "Sn 5s": 0.11, "Sn 5p": 0.31}}, "ground_state": {"method": "r²SCAN", "program": "our DFT code", "energy_above_hull_meV_per_atom": 58, "magnetic_order": "ferromagnetic", "kind_of_order_is_decided_in_this_method": false}, "notes_on_the_results": {"notes": ["Within 1.5 eV of the Fermi level the density of states, per eV and atom and averaged over about 0.1 eV, is highest (0.89) at the lower end of that range. Within 1.5 eV of the Fermi level it is lowest (0.24) at −0.75 eV.", "The remaining notes are on the crystal's structure and ground state.", "The magnetic order is undecided, since the lowest states are too close to rank with confidence. DFT often gives a metal weak moments that the real one lacks, so this one's may not be real."]}, "run_times": {"this_property": ["Our DFT code, r²SCAN single point with density of states (6 atoms, 567 k-points, 3,468-point k-mesh for the density of states, spin-polarised): 28 s on 16 vCPUs (AMD EPYC)."]}}